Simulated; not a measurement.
{"formula": "Ti2FeRh5", "space_group": "Pbam", "property": "orbital make-up of the electronic states", "method": {"name": "r²SCAN, with Löwdin's projections of the states", "program": "our DFT code", "known_error": "In our tests on 61 crystals, our DFT code and VASP agreed within 0.05 eV on a centre and 1 point on a share nine times in ten, but another choice of orbitals often changes a share by 10 to 60% of itself, and typically moves a centre by 0.1 eV, or by 0.3 for an early metal's d and 0.7 for a metal's p."}, "notes": ["Our DFT code projects the states on free atoms' orbitals, made orthogonal by Löwdin's method, and our own script averages over energy, so counts and shares are approximate.", "A shell's centre is the mean energy of the middle 80% of its filled states, over all its element's atoms, and its marks are the means around their 10% and 90% points. Its count includes its share of the bonds, so a formally empty shell has one too.", "Energies are from the Fermi level, and states are counted down to −12 eV, or −17 for Ti 3d. A shell may have gaps between its marks, so its centre is a mean and needn't be a level. Weight in a distant band can pull a mark far out, and the centre too.", "Densities of states are of both spins, and are converged to about 5%, except beside narrow peaks and in dips. Those at the Fermi level are averaged over about 0.1 eV, so beside a steep edge they take in its tail.", "The rest of the states lies in shells that aren't named, such as most elements' outer s, or in no orbital, as between the atoms. Most metals' empty p shells aren't projected on, so their neighbours' counts and shares take in part of that weight.", "The remaining notes are on the crystal's structure and ground state.", "r²SCAN puts the magnetic metals Cr, Fe and Co too low in energy beside many of their compounds, so one that has been made can seem unstable, most of all where that element is among its competing phases.", "r²SCAN can give a metal moments that are too large, or that the real one lacks, and can choose the wrong order."], "values": {"filled_shells": {"Ti 3d": {"electrons_per_atom": 2.7, "centre_eV": -2.65, "lower_mark_eV": -4.9, "upper_mark_eV": -0.6}, "Fe 3d": {"electrons_per_atom": 6.4, "centre_eV": -3.77, "lower_mark_eV": -5.3, "upper_mark_eV": -1.2}, "Rh 4d": {"electrons_per_atom": 8.3, "centre_eV": -2.94, "lower_mark_eV": -4.9, "upper_mark_eV": -1.0}}, "states_at_the_fermi_level_per_eV_per_atom": 0.62, "mean_states_per_eV_per_atom_in_ranges_from_the_fermi_level": {"−1.5 to 0 eV": 0.95, "−0.3 to 0 eV": 0.64, "0 to 0.3 eV": 0.57, "0 to 1.5 eV": 0.82}, "shares_at_the_fermi_level_percent": {"Rh 4d": 59, "Ti 3d": 17, "Fe 3d": 9, "the rest": 15}, "states_at_the_fermi_level_per_eV_per_atom_of_its_element": {"Ti 3d": 0.43, "Fe 3d": 0.43, "Rh 4d": 0.58}}, "structure": {"cell": {"a": 5.341, "b": 10.526, "c": 3.961}, "sites": [["Ti", "4g", 0.1849, 0.3609, 0], ["Fe", "2b", 0, 0, 0.5], ["Rh", "2d", 0, 0.5, 0.5], ["Rh", "4g", 0.1983, 0.111, 0], ["Rh", "4h", 0.0651, 0.7571, 0.5]], "relaxed_in": "r²SCAN", "starting_structure": "a calculated one from the Alexandria database"}, "ground_state": {"method": "r²SCAN", "program": "our DFT code", "energy_above_hull_meV_per_atom": 5, "magnetic_order": "antiferromagnetic"}, "notes_on_the_results": {"notes": ["Within 1.5 eV of the Fermi level the density of states, per eV and atom and averaged over about 0.1 eV, is highest (1.84) at the upper end of that range. Within 1.5 eV of the Fermi level it is lowest (0.49) at +0.30 eV."]}, "run_times": {"this_property": ["Our DFT code, r²SCAN single point with density of states (32 atoms, 144 k-points, 714-point k-mesh for the density of states, spin-polarised): 43 min on 16 vCPUs (Intel Xeon)."]}}